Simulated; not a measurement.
{"material": "monolayer WS₂ on Al(110)", "family": "contacts to monolayer semiconductors", "design": {"channel": "WS2", "contact": "Al", "face": "(110)"}, "system": "monolayer WS₂ on Al(110)", "channel": "WS₂", "contact": "Al", "contact_structure": "fcc", "contact_face": "(110)", "method": "One unstrained sheet on a slab of the contact, relaxed in r²SCAN+rVV10 by our DFT code, with 0.1 eV of Gaussian smearing, from a structure that the learned potential PET-MAD had chosen and relaxed. The Fermi level and the electrostatic potential are from r²SCAN+rVV10 single points in our DFT code. The work of separation is from r²SCAN+rVV10 single points on the whole and its two parts, in our DFT code. The free sheet's HSE06 band edges, from our DFT code, with corrections for spin–orbit coupling and the k-mesh from r²SCAN+rVV10 in VASP 6.6.1 (our patched build), are placed by the electrostatic potential at the sheet's innermost atoms. The values are the cells' weighted mean. The sheet can shift the work function even of this contact's underside, so that is taken from a single point on each bare slab, with the contact's atoms left in place, in r²SCAN+rVV10 in our DFT code. The change in the vacuum level is counted from that bare underside too, so it includes any change that the sheet makes by moving the contact's top atoms.", "check_against_measurements": {"summary": "Against published spectra of 18 monolayers on clean conductors (such as those of Bruix et al.), hole barriers were 0.20 eV off (root mean square, and 0.64 at worst), and the change from one channel to another 0.13 eV off, while three monolayer transistors' electron barriers (Xing et al. and Liu et al.) were 0.16 to 0.63 eV under the calculated ones. The change from one contact to another is much less sure: in those spectra it was 0.23 eV off, no better than predicting no change (0.20), and in devices, mostly of thicker flakes that were calculated as one sheet, it was 0.34 eV off against 0.42, a gain that rests on one laboratory's series, with only 5 of 14 large calculated changes measured at half their size or more. One more measured contact gave no result, as its relaxation didn't settle. A later comparison, with one spectrum each of MoSSe, WSSe, PtTe₂, phosphorene, arsenene and PbI₂ (such as that of Sakano et al.), was worse: their hole barriers were 0.38 eV off (0.73 for phosphorene), and a change of channel 0.41 eV, against 0.73 for predicting none. Beyond those, only the dichalcogenides of Mo and W, PtSe₂, InSe and GaSe were compared. The other properties, the metallic compounds and most of the other contacts weren't.", "properties": {"electron barrier": {"bar": "missed, with an error of 0.23 eV in a change of contact in spectra, against 0.20 for predicting no change, though it met the bar in devices and, over all the spectra, for a change of channel", "least_change_taken_as_resolved": "0.45 eV"}, "hole barrier": {"bar": "missed, with an error of 0.23 eV in a change of contact in spectra, against 0.20 for predicting no change, though it met the bar in devices and, over all the spectra, for a change of channel", "least_change_taken_as_resolved": "0.45 eV"}}, "failed": {"a barrier's change between two contacts, against spectra": "an error in a change of 0.23 eV, against a bar of 0.40 and 0.20 for predicting no change, though it beat that against devices"}}, "limits": "This is an ideal, clean and static contact to an undoped sheet, unlike a metal that is evaporated straight onto one. The free sheet's edges are moved rigidly, which leaves out the contact's screening of the gap and the mixing of their states. Barriers read from transistors can be far lower. Only pure Fe, Co and Ni have spin, and no charge density wave is looked for, though a contact's free top layer can relax into one. A thin slab's work function and the change in its vacuum level swing with its thickness, and the sheet can settle differently on each slab. Here the two slabs' changes are 0.03 eV apart (0.7% of the work function).", "definitions": "The electron barrier is the sheet's conduction edge less the Fermi level, and the hole barrier the Fermi level less its valence edge. The spacing is between the two facing planes of atoms. The work of separation parts the two without letting either relax.", "free_sheet": {"structure": "2H", "lattice_A": [3.17, 3.17], "ionisation_energy_eV": 5.89, "electron_affinity_eV": 3.823}, "values": {"electron_barrier_eV": 0.333, "hole_barrier_eV": 1.733, "work_function_of_slab_underside_eV": 4.032, "vacuum_level_change_on_adding_sheet_eV": 0.163, "rigid_work_of_separation_J_per_m2": 0.55, "spacing_between_outer_planes_A": 2.554}, "cells": [{"contact_thickness": "6 planes", "contact_strains": [-0.0067, -0.0268], "area_A2": 43.5, "weight": 0.5, "values": {"electron_barrier_eV": 0.328, "hole_barrier_eV": 1.738, "work_function_of_slab_underside_eV": 4.042, "vacuum_level_change_on_adding_sheet_eV": 0.148, "rigid_work_of_separation_J_per_m2": 0.561, "spacing_between_outer_planes_A": 2.529}, "largest_force_eV_per_A": 0.03, "structure_from_learned_potential": {"cell_A": [[0.0, 5.49, 0.0], [-7.924, -2.745, 0.0], [0.0, 0.0, 26.743]], "symbols": ["W", "S", "S", "W", "S", "S", "W", "S", "S", "W", "S", "S", "W", "S", "S", "Al", "Al", "Al", "Al", "Al", "Al", "Al", "Al", "Al", "Al", "Al", "Al", "Al", "Al", "Al", "Al", "Al", "Al", "Al", "Al", "Al", "Al", "Al", "Al"], "positions_A": [[-9.505, 0.998, 18.164], [-9.503, 2.819, 19.743], [-9.483, 2.821, 16.599], [-6.326, 0.998, 18.164], [-6.329, 2.819, 19.744], [-6.346, 2.82, 16.6], [-7.916, 3.732, 18.178], [-7.916, 5.574, 19.737], [-7.916, 5.56, 16.617], [-3.154, 0.991, 18.168], [-3.162, 2.824, 19.736], [-3.179, 2.816, 16.605], [-4.753, 3.736, 18.169], [-4.745, 5.569, 19.736], [-4.729, 5.561, 16.606], [-0.008, 0.006, 14.111], [-4.025, 0.014, 14.099], [-0.001, 2.76, 14.099], [-3.901, 2.759, 14.1], [-5.949, 1.39, 12.775], [-1.98, 4.134, 12.771], [-5.949, -1.368, 12.784], [-1.981, 1.378, 12.78], [-3.962, 0.0, 11.228], [0.0, 2.745, 11.228], [-3.962, 2.745, 11.228], [0.0, 0.0, 11.228], [-1.981, 4.117, 9.85], [-5.943, -1.372, 9.85], [-1.981, 1.372, 9.85], [-5.943, 1.372, 9.85], [0.0, 2.745, 8.346], [-3.962, 2.745, 8.346], [0.0, 0.0, 8.346], [-3.962, 0.0, 8.346], [-5.943, -1.372, 7.0], [-1.981, 1.372, 7.0], [-5.943, 1.372, 7.0], [-1.981, 4.117, 7.0]]}, "structure_after_dft": {"cell_A": [[0.0, 5.49, 0.0], [-7.924, -2.745, 0.0], [0.0, 0.0, 26.743]], "symbols": ["W", "S", "S", "W", "S", "S", "W", "S", "S", "W", "S", "S", "W", "S", "S", "Al", "Al", "Al", "Al", "Al", "Al", "Al", "Al", "Al", "Al", "Al", "Al", "Al", "Al", "Al", "Al", "Al", "Al", "Al", "Al", "Al", "Al", "Al", "Al"], "positions_A": [[-9.506, 0.964, 18.156], [-9.493, 2.779, 19.732], [-9.478, 2.782, 16.569], [-6.317, 0.962, 18.157], [-6.329, 2.779, 19.732], [-6.342, 2.781, 16.57], [-7.912, 3.693, 18.167], [-7.912, 5.538, 19.715], [-7.911, 5.523, 16.592], [-3.146, 0.953, 18.165], [-3.163, 2.787, 19.723], [-3.181, 2.777, 16.58], [-4.754, 3.701, 18.164], [-4.737, 5.532, 19.725], [-4.718, 5.522, 16.581], [-0.004, 0.002, 14.048], [-3.991, 0.003, 14.05], [0.001, 2.75, 14.05], [-3.933, 2.751, 14.048], [-5.944, 1.375, 12.772], [-1.98, 4.119, 12.77], [-5.944, -1.368, 12.765], [-1.981, 1.377, 12.764], [-3.962, 0.0, 11.242], [0.0, 2.745, 11.242], [-3.962, 2.745, 11.242], [0.0, 0.0, 11.242], [-1.981, 4.117, 9.868], [-5.943, -1.372, 9.868], [-1.981, 1.372, 9.868], [-5.943, 1.372, 9.868], [0.0, 2.745, 8.378], [-3.962, 2.745, 8.378], [0.0, 0.0, 8.378], [-3.962, 0.0, 8.378], [-5.943, -1.372, 7.082], [-1.981, 1.372, 7.082], [-5.943, 1.372, 7.082], [-1.981, 4.117, 7.082]]}}, {"contact_thickness": "7 planes", "contact_strains": [-0.0067, -0.0268], "area_A2": 43.5, "weight": 0.5, "values": {"electron_barrier_eV": 0.338, "hole_barrier_eV": 1.728, "work_function_of_slab_underside_eV": 4.021, "vacuum_level_change_on_adding_sheet_eV": 0.177, "rigid_work_of_separation_J_per_m2": 0.539, "spacing_between_outer_planes_A": 2.58}, "largest_force_eV_per_A": 0.02, "structure_from_learned_potential": {"cell_A": [[0.0, 5.49, 0.0], [-7.924, -2.745, 0.0], [0.0, 0.0, 28.214]], "symbols": ["W", "S", "S", "W", "S", "S", "W", "S", "S", "W", "S", "S", "W", "S", "S", "Al", "Al", "Al", "Al", "Al", "Al", "Al", "Al", "Al", "Al", "Al", "Al", "Al", "Al", "Al", "Al", "Al", "Al", "Al", "Al", "Al", "Al", "Al", "Al", "Al", "Al", "Al", "Al"], "positions_A": [[-6.353, 3.742, 19.635], [-6.355, 5.563, 21.214], [-6.372, 5.564, 18.071], [-3.181, 3.734, 19.64], [-3.189, 5.568, 21.208], [-3.204, 5.56, 18.078], [-4.779, 6.479, 19.64], [-4.772, 8.312, 21.208], [-4.756, 8.305, 18.077], [-0.018, 3.731, 19.649], [-0.018, 5.572, 21.208], [-0.018, 5.559, 18.089], [-1.608, 6.487, 19.635], [-1.606, 8.308, 21.214], [-1.588, 8.31, 18.072], [-0.002, 0.013, 15.565], [-3.902, 0.012, 15.565], [-0.001, 2.75, 15.573], [-4.025, 2.757, 15.565], [-5.946, 1.377, 14.234], [-1.98, 4.122, 14.234], [-5.947, -1.356, 14.227], [-1.979, 1.388, 14.226], [-3.962, 0.0, 12.717], [0.0, 2.745, 12.717], [-3.962, 2.745, 12.717], [0.0, 0.0, 12.717], [-1.981, 4.117, 11.276], [-5.943, -1.372, 11.276], [-1.981, 1.372, 11.276], [-5.943, 1.372, 11.276], [0.0, 2.745, 9.84], [-3.962, 2.745, 9.84], [0.0, 0.0, 9.84], [-3.962, 0.0, 9.84], [-5.943, -1.372, 8.366], [-1.981, 1.372, 8.366], [-5.943, 1.372, 8.366], [-1.981, 4.117, 8.366], [-3.962, 2.745, 7.0], [0.0, 0.0, 7.0], [-3.962, 0.0, 7.0], [0.0, 2.745, 7.0]]}, "structure_after_dft": {"cell_A": [[0.0, 5.49, 0.0], [-7.924, -2.745, 0.0], [0.0, 0.0, 28.214]], "symbols": ["W", "S", "S", "W", "S", "S", "W", "S", "S", "W", "S", "S", "W", "S", "S", "Al", "Al", "Al", "Al", "Al", "Al", "Al", "Al", "Al", "Al", "Al", "Al", "Al", "Al", "Al", "Al", "Al", "Al", "Al", "Al", "Al", "Al", "Al", "Al", "Al", "Al", "Al", "Al"], "positions_A": [[-6.348, 3.71, 19.682], [-6.355, 5.532, 21.254], [-6.368, 5.537, 18.1], [-3.178, 3.706, 19.69], [-3.186, 5.54, 21.25], [-3.205, 5.53, 18.108], [-4.775, 6.452, 19.69], [-4.766, 8.284, 21.25], [-4.749, 8.275, 18.107], [-0.015, 3.704, 19.692], [-0.014, 5.545, 21.244], [-0.014, 5.529, 18.114], [-1.605, 6.455, 19.682], [-1.597, 8.276, 21.254], [-1.587, 8.281, 18.099], [-0.001, 0.001, 15.53], [-3.932, 0.004, 15.526], [0.001, 2.748, 15.52], [-3.991, 2.748, 15.527], [-5.944, 1.374, 14.206], [-1.98, 4.119, 14.206], [-5.944, -1.372, 14.21], [-1.98, 1.373, 14.211], [-3.962, 0.0, 12.707], [0.0, 2.745, 12.707], [-3.962, 2.745, 12.707], [0.0, 0.0, 12.707], [-1.981, 4.117, 11.259], [-5.943, -1.372, 11.259], [-1.981, 1.372, 11.259], [-5.943, 1.372, 11.259], [0.0, 2.745, 9.811], [-3.962, 2.745, 9.811], [0.0, 0.0, 9.811], [-3.962, 0.0, 9.811], [-5.943, -1.372, 8.345], [-1.981, 1.372, 8.345], [-5.943, 1.372, 8.345], [-1.981, 4.117, 8.345], [-3.962, 2.745, 7.007], [0.0, 0.0, 7.007], [-3.962, 0.0, 7.007], [0.0, 2.745, 7.007]]}}], "run_times": ["starting structure from the learned potential PET-MAD, 2 runs (39 to 43 atoms): 39 to 42 s each on 16 vCPUs (AMD EPYC).", "r²SCAN+rVV10 relaxation in our DFT code, 2 runs (39 to 43 atoms): 79 to 81 s each on 16 vCPUs (Intel Xeon).", "r²SCAN+rVV10 single point in our DFT code, 2 runs (39 to 43 atoms): 66 to 128 s each on 16 vCPUs (Intel Xeon).", "r²SCAN+rVV10 single points on the whole and its two parts in our DFT code, 2 runs (39 to 43 atoms): 34 to 48 s each on 16 vCPUs (AMD EPYC, Intel Xeon).", "single point in r²SCAN+rVV10, in our DFT code, 2 runs (24 to 28 atoms): 24 to 33 s each on 8 vCPUs (AMD EPYC, Intel Xeon)."]}